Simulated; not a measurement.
{"material": "amorphous Hf₅₆Si₂₇Al₁₇ oxynitride with 6% N", "nominal_atomic_percent": {"Al": 5.95, "Hf": 19.59, "N": 3.9, "O": 61.12, "Si": 9.44}, "how_its_cells_were_made": "The learned potential PET-MAD-S 1.6 cooled 6 melts of about 101 atoms (starting temperature 4100 to 4500 K) at 90 to 99 K/ps, with its pressure corrected to DFT's, to 45% of their starting temperature, and then to 300 K in a few ps. VASP, in r²SCAN+rVV10 without spin, then relaxed each glass's atoms and volume at 0 K. Springs kept the hot anions from pairing. So fast a quench leaves more disorder than a real glass has, and the composition may really crystallise or unmix.", "cell": "Number 5 of 6. One cell's values scatter about the glass's.", "atoms_in_the_cell": {"Al": 6, "Hf": 19, "N": 4, "O": 61, "Si": 10}, "structure": {"method": "A learned potential's quench, last relaxed in r²SCAN+rVV10 by our DFT code.", "cubic_cell_side_angstrom": 10.771, "positions_angstrom": {"Al": [[9.77, 8.45, 3.26], [7.56, 9.42, 8.18], [7.73, 8.47, 0.71], [5.82, 8.13, 5.89], [1.98, 0.79, 0.08], [6.81, 2.83, 2.03]], "Hf": [[10.73, 5.55, 8.86], [5.24, 0.05, 0.68], [2.36, 9.23, 5.59], [2.31, 4.39, 4.31], [4.28, 5.65, 1.97], [0.55, 1.04, 2.88], [0.61, 6.24, 1.64], [2.25, 9.1, 1.78], [9.72, 3.82, 3.94], [5.3, 0.46, 7.69], [4.82, 3.38, 6.64], [3.9, 2.45, 2.4], [5.77, 6.93, 9.55], [3.45, 6.51, 7.21], [7.83, 5.69, 6.62], [7.8, 5.62, 1.87], [4.5, 3.71, 10.23], [5.54, 0.48, 4.35], [0.55, 0.72, 7.52]], "N": [[2.11, 2.16, 7.15], [4.16, 6.01, 10.62], [3.73, 10.77, 6.16], [10.17, 7.97, 5.05]], "O": [[9.84, 5.39, 2.55], [3.35, 3.96, 1.09], [0.91, 10.49, 1.3], [9.66, 1.79, 4.39], [5.94, 4.35, 1.43], [4.4, 0.28, 2.66], [6.17, 9.07, 1.54], [8.32, 4.31, 0.33], [3.85, 7.88, 8.99], [6.24, 9.46, 6.98], [3.4, 4.9, 5.98], [5.79, 2.2, 3.31], [1.11, 0.46, 9.31], [0.93, 3.08, 3.57], [3.44, 4.27, 8.41], [9.72, 1.81, 7.63], [2.15, 1.68, 1.75], [7.28, 1.31, 1.16], [6.05, 6.62, 2.82], [0.47, 8.01, 2.39], [5.03, 2.37, 8.38], [7.99, 3.78, 2.93], [8.57, 5.38, 8.64], [5.21, 10.62, 9.53], [8.99, 8.6, 7.64], [1.9, 6.41, 8.79], [7.46, 0.17, 4.2], [5.57, 6.69, 7.55], [9.83, 1.58, 1.74], [8.7, 9.92, 0.79], [10.27, 6.27, 7.04], [1.78, 7.17, 6.08], [0.8, 3.81, 8.82], [10.53, 6.14, 10.66], [6.17, 4.84, 9.48], [5.63, 8.98, 4.19], [8.87, 4.55, 5.49], [9.36, 10.49, 5.99], [7.5, 0.44, 8.21], [0.68, 9.44, 6.96], [6.36, 4.41, 6.53], [2.0, 7.54, 0.41], [2.75, 2.33, 9.91], [4.12, 4.27, 3.46], [3.99, 7.85, 2.29], [8.52, 7.69, 2.24], [0.52, 5.32, 4.8], [7.69, 2.94, 8.88], [3.31, 2.36, 4.72], [7.16, 6.75, 0.33], [2.21, 9.5, 3.71], [1.31, 0.57, 5.28], [4.95, 2.05, 0.65], [5.73, 1.68, 6.0], [7.23, 7.17, 5.55], [9.21, 1.19, 10.07], [3.28, 10.29, 0.43], [2.25, 5.73, 2.72], [7.06, 8.62, 9.65], [9.89, 10.22, 3.47], [4.03, 7.99, 5.96]], "Si": [[0.27, 6.65, 5.67], [5.52, 8.18, 2.78], [8.54, 1.6, 8.68], [8.79, 0.74, 0.79], [2.68, 1.31, 5.8], [2.24, 3.1, 8.56], [8.99, 0.34, 4.53], [7.72, 4.36, 9.62], [2.92, 6.98, 9.98], [9.93, 9.0, 6.39]]}}, "density": {"method": "The volume that VASP's r²SCAN+rVV10 gave after the learned potential's quench.", "known_error": "It was 4% from the measured density (root mean square) in 45 oxide glasses and dense films.", "g_per_cm3": 6.47}, "thermal_conductivity": {"method": "Calculated by the harmonic theory of Allen and Feldman, in r²SCAN+rVV10 without spin, by our plane-wave PAW DFT code. That relaxed the cell's atoms again at its volume, to 0.003 eV/Å, and found its force constants by perturbation theory, at 500 eV and Γ. They were interpolated to 4×4×4 wavevectors, with the long-ranged forces of the Born charges. A mode's diffusivity sums its couplings to the others by the heat flux, and we gave that sum's delta function a Gaussian's standard deviation of 1.3 meV, which is four spacings of the lower half of the modes. The modes have Bose–Einstein statistics, and the structure is frozen at every temperature. Anharmonicity, the long free paths of sound waves, any electrons' heat and a film's interfaces are left out.", "known_error": "It usually reads low, and it failed its check on films. For about 55 bulk oxide glasses at room temperature, it gave a median 0.8 of the measured value, and 0.65 to 1.1 for eight in ten. About a quarter of those were measured as diffusivities, which we multiplied by our own heat capacities. For 19 oxide and nitride films the median was 0.8 too, but that range was 0.5 to 1.6, and it predicted the changes between one laboratory's films no better than assuming none. In–Zn and In–Ga–Zn oxides read 0.45 to 0.75, and no oxide of Hf or Zr could be checked. Other temperatures are nearly unchecked, and the cold values can be much lower still, as Si₃N₄'s was at 100 K.", "cautions": ["Some of these results are doubtful; see the notes after them."], "at_300_k_w_per_m_k": 0.741, "along_x_y_and_z_at_300_k_w_per_m_k": [0.691, 0.776, 0.756], "by_temperature_w_per_m_k": {"100 K": 0.362, "150 K": 0.502, "200 K": 0.606, "250 K": 0.684, "300 K": 0.741, "400 K": 0.817, "500 K": 0.862, "600 K": 0.889}, "notes_on_the_results": {"cautions": ["In this cell, some interpolated modes away from Γ are imaginary, and are left out."]}}, "dielectric_response": {"method": "Perturbation theory in r²SCAN+rVV10 by our DFT code, on a shifted 2×2×2 mesh, with the ions' part from the harmonic modes at Γ. One soft mode can dominate that part in a cell.", "known_error": "These weren't themselves checked against measurements. In 356 oxide cells both constants were a median 2% above those of a method in VASP, whose static constant erred by about 25% against measured oxides. That one was 1.6 to 1.8 times too high for five of nine films with much La or Zr, and only 0.4 to 0.6 of the four highest measured constants, those of Nb₂O₅, SrTa₂O₆, LaLuO₃ and a bismuth borate.", "electronic_dielectric_constant": 3.58, "static_dielectric_constant": 14.1, "mean_born_charges_e": {"Al": 3.02, "Hf": 4.69, "N": -2.4, "O": -2.15, "Si": 3.32}}, "run_times": ["r²SCAN+rVV10 relaxation, perturbation theory with a field and Allen–Feldman sums in our DFT code (100 atoms): 644 s on 16 vCPUs (AMD EPYC)."]}